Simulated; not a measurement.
{"formula": "Lu11Y5O24", "space_group": "P1", "property": "electric field gradients and quadrupole couplings", "method": {"name": "r²SCAN", "program": "dft", "known_error": "In our tests on 74 crystals, 83 quadrupole couplings of various elements lay typically 10% from the measured ones, and within 25% four times in five, though small ones can be far off."}, "notes": ["The gradients are for atoms at rest. Vzz is the tensor's principal value of largest size. A coupling is the size of eQVzz/h, for the isotope's tabulated quadrupole moment Q (Stone, IAEA, INDC(NDS)-0833, 2021). A site's number counts its element's sites in the structure's order.", "Spin–orbit coupling is left out, which can move the gradients at and beside Lu. In our tests it moved some heavy elements' by next to nothing, and Bi's in Bi₂Se₃ by over half.", "The remaining notes are on the crystal's structure and ground state.", "The gap in r²SCAN is typically 20 to 30% too narrow, by our tests."], "caution": "Some of these results are doubtful; see the notes after them.", "structure": {"cell": {"a": 9.028, "b": 9.042, "c": 9.042, "alpha": 109.52, "beta": 109.45, "gamma": 109.41}, "sites": [["Lu", "1a", 0, 0, 0], ["Lu", "1a", 0.0011, 0.5001, 0.5024], ["Lu", "1a", 0.2473, 0.7806, 0.0295], ["Lu", "1a", 0.2516, 0.2852, 0.5383], ["Lu", "1a", 0.2836, 0.0335, 0.8172], ["Lu", "1a", 0.4664, 0.7502, 0.7844], ["Lu", "1a", 0.4975, 0.5643, 0.0638], ["Lu", "1a", 0.5005, 0.0684, 0.5697], ["Lu", "1a", 0.7168, 0.5331, 0.7526], ["Lu", "1a", 0.7489, 0.2827, 0.0324], ["Lu", "1a", 0.9661, 0.2509, 0.7842], ["Y", "1a", 0.0339, 0.817, 0.2834], ["Y", "1a", 0.2164, 0.5323, 0.2506], ["Y", "1a", 0.5319, 0.3139, 0.2836], ["Y", "1a", 0.7507, 0.7838, 0.5354], ["Y", "1a", 0.782, 0.0338, 0.3151], ["O", "1a", 0.0173, 0.0608, 0.2639], ["O", "1a", 0.0237, 0.297, 0.58], ["O", "1a", 0.0246, 0.0268, 0.7646], ["O", "1a", 0.2058, 0.7514, 0.7604], ["O", "1a", 0.2162, 0.511, 0.9873], ["O", "1a", 0.2408, 0.0475, 0.5705], ["O", "1a", 0.2627, 0.5223, 0.5055], ["O", "1a", 0.2792, 0.0501, 0.0736], ["O", "1a", 0.2978, 0.8201, 0.3049], ["O", "1a", 0.4773, 0.2723, 0.4947], ["O", "1a", 0.4794, 0.5434, 0.3032], ["O", "1a", 0.4898, 0.5122, 0.8064], ["O", "1a", 0.5093, 0.3142, 0.0184], ["O", "1a", 0.5163, 0.8237, 0.0618], ["O", "1a", 0.5225, 0.0112, 0.7949], ["O", "1a", 0.707, 0.0151, 0.5266], ["O", "1a", 0.7184, 0.7952, 0.7774], ["O", "1a", 0.7416, 0.2423, 0.2598], ["O", "1a", 0.7616, 0.3286, 0.8081], ["O", "1a", 0.7771, 0.7694, 0.2894], ["O", "1a", 0.7957, 0.5537, 0.5498], ["O", "1a", 0.9762, 0.5524, 0.2741], ["O", "1a", 0.9786, 0.7385, 0.9979], ["O", "1a", 0.9841, 0.2467, 0.0408]], "relaxed_in": "r²SCAN", "starting_structure": "a guess, made by putting other elements into another crystal's structure, and relaxing or resizing it with learned potentials"}, "values": {"sites": {"Lu1": {"Vzz_1e21_V_per_m2": -13.6, "asymmetry": 0.45, "isotope": "175Lu", "quadrupole_coupling_size_MHz": 1145, "highest_NQR_line_MHz": 240}, "Lu2": {"Vzz_1e21_V_per_m2": -13.6, "asymmetry": 0.49, "isotope": "175Lu", "quadrupole_coupling_size_MHz": 1147, "highest_NQR_line_MHz": 240}, "Lu3": {"Vzz_1e21_V_per_m2": 26.0, "asymmetry": 0.15, "isotope": "175Lu", "quadrupole_coupling_size_MHz": 2193, "highest_NQR_line_MHz": 469}, "Lu4": {"Vzz_1e21_V_per_m2": 25.9, "asymmetry": 0.06, "isotope": "175Lu", "quadrupole_coupling_size_MHz": 2188, "highest_NQR_line_MHz": 469}, "Lu5": {"Vzz_1e21_V_per_m2": -14.3, "asymmetry": 0.39, "isotope": "175Lu", "quadrupole_coupling_size_MHz": 1210, "highest_NQR_line_MHz": 255}, "Lu6": {"Vzz_1e21_V_per_m2": -13.3, "asymmetry": 0.39, "isotope": "175Lu", "quadrupole_coupling_size_MHz": 1125, "highest_NQR_line_MHz": 237}, "Lu7": {"Vzz_1e21_V_per_m2": -14.0, "asymmetry": 0.47, "isotope": "175Lu", "quadrupole_coupling_size_MHz": 1179, "highest_NQR_line_MHz": 247}, "Lu8": {"Vzz_1e21_V_per_m2": -13.4, "asymmetry": 0.44, "isotope": "175Lu", "quadrupole_coupling_size_MHz": 1134, "highest_NQR_line_MHz": 238}, "Lu9": {"Vzz_1e21_V_per_m2": -14.5, "asymmetry": 0.39, "isotope": "175Lu", "quadrupole_coupling_size_MHz": 1223, "highest_NQR_line_MHz": 258}, "Lu10": {"Vzz_1e21_V_per_m2": 26.0, "asymmetry": 0.12, "isotope": "175Lu", "quadrupole_coupling_size_MHz": 2193, "highest_NQR_line_MHz": 469}, "Lu11": {"Vzz_1e21_V_per_m2": -13.6, "asymmetry": 0.63, "isotope": "175Lu", "quadrupole_coupling_size_MHz": 1150, "highest_NQR_line_MHz": 236}, "Y1": {"Vzz_1e21_V_per_m2": -6.01, "asymmetry": 0.65}, "Y2": {"Vzz_1e21_V_per_m2": -7.54, "asymmetry": 0.54}, "Y3": {"Vzz_1e21_V_per_m2": -6.27, "asymmetry": 0.43}, "Y4": {"Vzz_1e21_V_per_m2": 12.5, "asymmetry": 0.09}, "Y5": {"Vzz_1e21_V_per_m2": -7.65, "asymmetry": 0.52}, "O1": {"Vzz_1e21_V_per_m2": 1.42, "asymmetry": 0.77, "Vzz_axis": "at 81° to its shortest bond (to Lu)", "isotope": "17O", "quadrupole_coupling_size_MHz": 0.881, "highest_NQR_line_MHz": 0.242}, "O2": {"Vzz_1e21_V_per_m2": 1.71, "asymmetry": 0.56, "Vzz_axis": "at 78° to its shortest bond (to Lu)", "isotope": "17O", "quadrupole_coupling_size_MHz": 1.06, "highest_NQR_line_MHz": 0.301}, "O3": {"Vzz_1e21_V_per_m2": 1.37, "asymmetry": 0.65, "Vzz_axis": "at 72° to its shortest bond (to Lu)", "isotope": "17O", "quadrupole_coupling_size_MHz": 0.848, "highest_NQR_line_MHz": 0.238}, "O4": {"Vzz_1e21_V_per_m2": 1.58, "asymmetry": 0.49, "Vzz_axis": "at 81° to its shortest bond (to Lu)", "isotope": "17O", "quadrupole_coupling_size_MHz": 0.976, "highest_NQR_line_MHz": 0.281}, "O5": {"Vzz_1e21_V_per_m2": 1.72, "asymmetry": 0.49, "Vzz_axis": "at 79° to its shortest bond (to Lu)", "isotope": "17O", "quadrupole_coupling_size_MHz": 1.06, "highest_NQR_line_MHz": 0.305}, "O6": {"Vzz_1e21_V_per_m2": 1.24, "asymmetry": 0.4, "Vzz_axis": "at 83° to its shortest bond (to Lu)", "isotope": "17O", "quadrupole_coupling_size_MHz": 0.765, "highest_NQR_line_MHz": 0.223}, "O7": {"Vzz_1e21_V_per_m2": 1.59, "asymmetry": 0.42, "Vzz_axis": "at 31° to its shortest bond (to Lu)", "isotope": "17O", "quadrupole_coupling_size_MHz": 0.982, "highest_NQR_line_MHz": 0.285}, "O8": {"Vzz_1e21_V_per_m2": 1.71, "asymmetry": 0.31, "Vzz_axis": "at 30° to its shortest bond (to Lu)", "isotope": "17O", "quadrupole_coupling_size_MHz": 1.06, "highest_NQR_line_MHz": 0.311}, "O9": {"Vzz_1e21_V_per_m2": 1.47, "asymmetry": 0.86, "Vzz_axis": "at 84° to its shortest bond (to Lu)", "isotope": "17O", "quadrupole_coupling_size_MHz": 0.912, "highest_NQR_line_MHz": 0.247}, "O10": {"Vzz_1e21_V_per_m2": 1.7, "asymmetry": 0.33, "Vzz_axis": "at 29° to its shortest bond (to Lu)", "isotope": "17O", "quadrupole_coupling_size_MHz": 1.05, "highest_NQR_line_MHz": 0.31}, "O11": {"Vzz_1e21_V_per_m2": 1.2, "asymmetry": 0.72, "Vzz_axis": "at 79° to its shortest bond (to Y)", "isotope": "17O", "quadrupole_coupling_size_MHz": 0.743, "highest_NQR_line_MHz": 0.206}, "O12": {"Vzz_1e21_V_per_m2": 1.52, "asymmetry": 0.46, "Vzz_axis": "at 79° to its shortest bond (to Lu)", "isotope": "17O", "quadrupole_coupling_size_MHz": 0.942, "highest_NQR_line_MHz": 0.272}, "O13": {"Vzz_1e21_V_per_m2": 1.58, "asymmetry": 0.71, "Vzz_axis": "at 77° to its shortest bond (to Lu)", "isotope": "17O", "quadrupole_coupling_size_MHz": 0.976, "highest_NQR_line_MHz": 0.271}, "O14": {"Vzz_1e21_V_per_m2": 1.53, "asymmetry": 0.52, "Vzz_axis": "at 29° to its shortest bond (to Lu)", "isotope": "17O", "quadrupole_coupling_size_MHz": 0.948, "highest_NQR_line_MHz": 0.271}, "O15": {"Vzz_1e21_V_per_m2": 1.56, "asymmetry": 0.44, "Vzz_axis": "at 80° to its shortest bond (to Lu)", "isotope": "17O", "quadrupole_coupling_size_MHz": 0.966, "highest_NQR_line_MHz": 0.28}, "O16": {"Vzz_1e21_V_per_m2": 1.22, "asymmetry": 0.77, "Vzz_axis": "at 75° to its shortest bond (to Lu)", "isotope": "17O", "quadrupole_coupling_size_MHz": 0.755, "highest_NQR_line_MHz": 0.207}, "O17": {"Vzz_1e21_V_per_m2": 1.45, "asymmetry": 0.59, "Vzz_axis": "at 72° to its shortest bond (to Lu)", "isotope": "17O", "quadrupole_coupling_size_MHz": 0.896, "highest_NQR_line_MHz": 0.254}, "O18": {"Vzz_1e21_V_per_m2": 1.33, "asymmetry": 0.66, "Vzz_axis": "at 83° to its shortest bond (to Y)", "isotope": "17O", "quadrupole_coupling_size_MHz": 0.823, "highest_NQR_line_MHz": 0.23}, "O19": {"Vzz_1e21_V_per_m2": 1.44, "asymmetry": 0.44, "Vzz_axis": "at 78° to its shortest bond (to Lu)", "isotope": "17O", "quadrupole_coupling_size_MHz": 0.89, "highest_NQR_line_MHz": 0.258}, "O20": {"Vzz_1e21_V_per_m2": 1.76, "asymmetry": 0.3, "Vzz_axis": "at 27° to its shortest bond (to Lu)", "isotope": "17O", "quadrupole_coupling_size_MHz": 1.09, "highest_NQR_line_MHz": 0.322}, "O21": {"Vzz_1e21_V_per_m2": 1.48, "asymmetry": 0.79, "Vzz_axis": "at 70° to its shortest bond (to Lu)", "isotope": "17O", "quadrupole_coupling_size_MHz": 0.914, "highest_NQR_line_MHz": 0.25}, "O22": {"Vzz_1e21_V_per_m2": 1.96, "asymmetry": 0.19, "Vzz_axis": "at 32° to its shortest bond (to Lu)", "isotope": "17O", "quadrupole_coupling_size_MHz": 1.21, "highest_NQR_line_MHz": 0.361}, "O23": {"Vzz_1e21_V_per_m2": 1.18, "asymmetry": 0.52, "Vzz_axis": "at 80° to its shortest bond (to Lu)", "isotope": "17O", "quadrupole_coupling_size_MHz": 0.732, "highest_NQR_line_MHz": 0.209}, "O24": {"Vzz_1e21_V_per_m2": 1.32, "asymmetry": 0.65, "Vzz_axis": "at 82° to its shortest bond (to Lu)", "isotope": "17O", "quadrupole_coupling_size_MHz": 0.815, "highest_NQR_line_MHz": 0.228}}}, "ground_state": {"method": "r²SCAN", "program": "dft", "energy_above_hull_meV_per_atom": 3, "magnetic_order": "none"}, "notes_on_the_results": {"notes": ["By Löwdin's projections, O20's p orbital along the axis of Vzz holds 1.66 electrons, and the two across it 1.68 each on average; O22's p orbital along the axis of Vzz holds 1.66 electrons, and the two across it 1.68 each on average; O5's p orbital along the axis of Vzz holds 1.66 electrons, and the two across it 1.68 each on average. These counts move charge from anions to cations, so they compare only between sites with like neighbours, and to about 0.03 electron. In our tests an imbalance of under 0.2 electron followed the gradient poorly.", "Where the asymmetry is near 1, Vzz's sign and axis say little."]}, "run_times": {"this_property": ["r²SCAN single point with electric field gradients (40 atoms, 4×4×4 k-mesh): 85 s on 16 vCPUs (AMD EPYC).", "r²SCAN single point (40 atoms, 4×4×4 k-mesh): 90 s on 16 vCPUs (AMD EPYC).", "Together these used 47 vCPU-minutes."]}}